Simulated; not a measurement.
{"formula": "Sc3NiPd2", "space_group": "P-3m1", "property": "electric field gradients and quadrupole couplings", "method": {"name": "r²SCAN", "program": "our DFT code", "known_error": "In our tests on 74 crystals, 83 quadrupole couplings of various elements lay typically 10% from the measured ones, and within 25% four times in five, though small ones can be far off."}, "notes": ["The gradients are for atoms at rest. Vzz is the tensor's principal value of largest size. A coupling is the size of eQVzz/h, for the isotope's tabulated quadrupole moment Q (Stone, IAEA, INDC(NDS)-0833, 2021). A site's number counts its element's sites in the structure's order.", "The gradient at Ni is less sure than the known error says. In our repeats of gradients over 0.3 × 10²¹ V/m² that passed our other checks, our DFT code's and VASP's sizes differed by over a quarter at 17 of 48 sites of Ni and 12 of 44 of Ir, against 4% of all others."], "caution": "Some of these results are doubtful; see the notes after them.", "values": {"sites": {"Sc1": {"Vzz_1e21_V_per_m2": -0.07, "asymmetry": 0.0, "Vzz_axis": "along c (towards a neighbouring Pd)", "isotope": "45Sc", "quadrupole_coupling_size_MHz": 0.379, "highest_NQR_line_MHz": 0.081}, "Sc2": {"Vzz_1e21_V_per_m2": -0.06, "asymmetry": 0.0, "Vzz_axis": "along c (along its bonds to Ni and Pd)", "isotope": "45Sc", "quadrupole_coupling_size_MHz": 0.312, "highest_NQR_line_MHz": 0.067}, "Sc3": {"Vzz_1e21_V_per_m2": 0.15, "asymmetry": 0.0, "Vzz_axis": "along c (along its bonds to Ni and Pd)", "isotope": "45Sc", "quadrupole_coupling_size_MHz": 0.802, "highest_NQR_line_MHz": 0.172}, "Ni": {"Vzz_1e21_V_per_m2": 0.41, "asymmetry": 0.0, "isotope": "61Ni", "quadrupole_coupling_size_MHz": 1.62, "highest_NQR_line_MHz": 0.81}, "Pd1": {"Vzz_1e21_V_per_m2": 1.58, "asymmetry": 0.0, "isotope": "105Pd", "quadrupole_coupling_size_MHz": 25.3, "highest_NQR_line_MHz": 7.58}, "Pd2": {"Vzz_1e21_V_per_m2": -1.26, "asymmetry": 0.0, "isotope": "105Pd", "quadrupole_coupling_size_MHz": 20.1, "highest_NQR_line_MHz": 6.03}, "Pd3": {"Vzz_1e21_V_per_m2": -0.64, "asymmetry": 0.0, "isotope": "105Pd", "quadrupole_coupling_size_MHz": 10.2, "highest_NQR_line_MHz": 3.05}}}, "structure": {"cell": {"a": 4.597, "c": 11.258}, "sites": [["Sc", "2c", 0, 0, 0.2444], ["Sc", "2d", "1/3", "2/3", 0.0823], ["Sc", "2d", "1/3", "2/3", 0.5886], ["Ni", "2d", "1/3", "2/3", 0.8336], ["Pd", "1a", 0, 0, 0], ["Pd", "1b", 0, 0, 0.5], ["Pd", "2d", "1/3", "2/3", 0.3313]], "relaxed_in": "r²SCAN", "starting_structure": "a calculated one from the Alexandria database"}, "ground_state": {"method": "r²SCAN", "program": "our DFT code", "energy_above_hull_meV_per_atom": 14, "magnetic_order": "none"}, "notes_on_the_results": {"notes": ["At Sc1, a coarser mesh of k-points changes the gradient by 31%.", "At Sc2, a coarser mesh of k-points changes the gradient by 27%.", "At Sc3, a coarser mesh of k-points changes the gradient by 15%.", "The gradient at Pd1, Pd2 and Pd3 is what is left of large parts that cancel. In our repeats of gradients over 0.3 × 10²¹ V/m² that passed our other checks, our DFT code's and VASP's sizes differed by over a quarter at 3 of 36 sites of Pd and 12 of 55 of Pt.", "At Ni, Pd1, Pd2 and Pd3, a coarser mesh of k-points may change the gradient by up to a quarter, or by 0.04 × 10²¹ V/m² where it is small.", "The remaining notes are on the crystal's structure and ground state.", "Another structure of this formula, one from Alexandria in space group P4/mmm, lies 9 meV per atom below the crystal."]}, "run_times": {"this_property": ["Our DFT code, r²SCAN single point with electric field gradients, 2 runs (12 atoms): 13 s (605 k-points) and 17 s (1,125 k-points) on 16 vCPUs (Intel Xeon)."]}}